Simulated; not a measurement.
{"material": "amorphous SiO₂/largely crystalline HfO₂ with an oxide layer of 50% Ce and 50% Ti", "family": "dipole layers between amorphous silica and largely crystalline hafnia", "design": {"dopant": "Ti", "codopant": "Ce", "share": 50}, "added_cations_1e14_per_cm2": {"Ce": 3.63, "Ti": 3.63}, "method": "Learned potentials made this structure. NEP89 quenched the two films, and PET-MAD relaxed them, and then, with every mass set to 25 u, melted the middle of the stack at 5000 K, held it at 3200 K for 4.5 ps, cooled it to 1400 K in 9 ps and then to 100 K, and relaxed it. r²SCAN at 500 eV (PAW, Γ point, dipole correction) then relaxed it for up to 12 steps, towards 0.12 eV/Å. Atoms tagged 0 stayed where the potentials put them, and those tagged 2 moved as one body. The undoped stacks' and crystalline oxides' values were calculated beforehand in the DFT code, with the same PAW files. A threshold shift is the vacuum step of a blank, which is the same stack with a layer of HfO₂, less this stack's.", "check_against_measurements": "This method missed its check: for six elements, differences between mean shifts were 0.32 V off, where 0.25 was allowed and predicting no change gives 0.44. That supports a large change's direction, and not its size. The other quantities are unchecked. No measured shift was compared for Ce. Measured with Ti alone, in other stacks: about +0.25 V for 1 nm of its oxide (Maeng et al., Applied Physics Letters 96, 082905, 2010).", "limits": "There is no silicon channel, gate metal or fixed charge, and the layer was put at the interface by hand. The potentials have no explicit long-range electrostatics. PET-MAD's energies favour large dipoles more than r²SCAN's do, so it probably exaggerates differences between layers. The slab's free faces can set its gap. The melt's height is fixed by an assumed volume for each oxide, which the added thickness mostly repeats.", "note": "This is one small glass. Its step scatters from glass to glass by 0.6 to 1.2 V, depending on the layer, so only the mean of many is a prediction. A state's shares are as the DFT code divides it among the atoms, and another division would give other shares.", "zero_of_the_shifts": "The blank only adds HfO₂ to HfO₂, which should shift nothing, yet its vacuum step lies 0.26 ± 0.05 V from that of the stack with no layer, for an unknown cause. So the zero of these shifts is unsure by about that much, and those from the blank were mostly more negative than the measured ones.", "threshold_shift_of_all_cells_V": {"mean": -0.348, "standard_error": 0.055, "cells": 124, "mean_from_the_stack_with_no_layer": -0.085}, "r2SCAN": {"vacuum_step_hafnia_less_silica_eV": -1.69, "slab_gap_eV": 1.809, "highest_filled_state_shares": {"Si": 0.0, "O": 0.93, "Hf": 0.03, "Ce": 0.02, "Ti": 0.01}, "lowest_empty_state_shares": {"Si": 0.0, "O": 0.04, "Hf": 0.0, "Ce": 0.96, "Ti": 0.0}, "threshold_shift_V": -0.151, "largest_force_left_eV_per_angstrom": 0.099, "dopants": {"Ce": {"effective_coordination_number": 4.55, "oxygen_bond_angstrom": 2.189, "share_of_its_oxygens_on_Si": 0.48, "share_of_its_oxygens_on_Hf": 0.48}, "Ti": {"effective_coordination_number": 4.5, "oxygen_bond_angstrom": 1.872, "share_of_its_oxygens_on_Si": 0.29, "share_of_its_oxygens_on_Hf": 0.5}}, "Si_O_Si_bridges": 41, "oxygens_on_one_Si": 14, "O_O_bonds": 0}, "structure_from_the_learned_potentials": {"cell_angstrom": [10.5, 10.5, 30.0], "elements": "Si O O O O Si Si O O O Si O Si O O Si Si O Si Si O O O O O O O Si O O Si O O O O O O O Si O Si Si O O Si O Si O O O O Si O O O O Si O O O Si O O Si O O Si O O Si Si Si O O O O Hf O O Hf Hf O O O O O Hf O O O O O Hf O O O Hf O O O O O O Hf O O Hf Hf Hf O O O O O Hf O O Hf Hf Hf O O Hf O O Hf O O O O Hf Hf O O Hf O Hf O Hf Hf O Hf Hf O Ce O O O O Ti Ce O Ce O O O O O O Ti O O Ti Ce O O O Ti", "tags": "111110100100100011010101010011010011110010011010100100100001111001011011112111211211121112121122212211112122121221111112222221212122112222122222111111111111111111111111", "positions_angstrom": [[4.554, 4.702, 16.277], [7.318, 0.584, 10.722], [1.35, 10.302, 9.927], [4.133, 0.493, 14.455], [6.928, 9.464, 16.439], [1.683, 9.349, 6.203], [9.475, 6.315, 9.865], [3.358, 4.165, 8.799], [4.925, 0.256, 5.96], [9.207, 7.085, 11.247], [9.61, 0.079, 6.387], [5.833, 0.377, 8.427], [2.417, 2.258, 11.555], [0.012, 7.313, 9.079], [5.95, 8.423, 5.631], [5.747, 9.278, 8.697], [7.846, 2.065, 10.27], [1.163, 3.001, 10.886], [7.364, 8.308, 6.475], [1.347, 9.982, 11.497], [2.105, 6.207, 8.046], [7.266, 3.691, 13.353], [8.967, 1.576, 6.209], [5.316, 2.077, 12.637], [4.511, 8.769, 7.752], [5.776, 8.925, 10.274], [7.072, 8.589, 8.058], [4.584, 9.181, 6.158], [9.195, 2.375, 11.087], [2.871, 3.206, 12.791], [1.116, 0.447, 8.508], [1.957, 0.829, 12.183], [8.209, 4.13, 6.899], [3.106, 8.949, 5.48], [10.282, 9.634, 11.786], [1.973, 5.734, 10.781], [5.445, 10.004, 12.454], [1.682, 7.905, 18.448], [8.014, 2.541, 7.131], [8.266, 6.064, 8.8], [9.302, 8.415, 12.188], [0.682, 6.831, 7.675], [0.907, 7.991, 6.596], [6.757, 0.753, 14.337], [6.645, 9.786, 11.395], [1.533, 2.036, 8.493], [5.373, 0.736, 13.515], [8.243, 2.182, 8.703], [9.927, 4.796, 10.172], [2.145, 10.183, 7.515], [6.48, 2.259, 6.724], [7.651, 10.489, 15.449], [10.131, 0.107, 7.945], [10.202, 5.732, 7.019], [4.443, 4.137, 14.749], [7.892, 6.78, 6.306], [8.597, 5.654, 7.25], [3.987, 2.076, 7.533], [8.492, 9.428, 6.068], [6.148, 4.501, 16.672], [10.229, 3.613, 11.238], [4.037, 6.46, 9.703], [8.918, 8.327, 18.721], [5.31, 1.259, 7.164], [0.48, 10.253, 5.509], [3.429, 2.051, 10.27], [3.064, 2.584, 8.731], [0.574, 4.785, 17.39], [5.017, 4.628, 12.234], [2.675, 5.5, 9.366], [6.151, 3.42, 12.239], [3.762, 4.45, 13.322], [0.247, 2.691, 20.521], [5.109, 0.308, 18.76], [1.869, 9.317, 22.706], [0.093, 10.009, 16.859], [1.933, 6.28, 17.011], [3.602, 0.159, 20.873], [8.867, 9.317, 22.705], [3.599, 9.386, 18.835], [1.863, 6.792, 20.392], [3.619, 8.991, 24.519], [3.513, 7.981, 20.412], [5.362, 5.64, 18.879], [0.167, 7.975, 20.554], [1.864, 1.344, 22.505], [0.159, 9.332, 19.01], [3.836, 6.165, 16.408], [0.096, 5.417, 20.737], [5.368, 4.065, 22.705], [8.536, 3.65, 17.456], [8.869, 4.069, 22.708], [5.403, 6.958, 20.4], [10.206, 4.18, 12.732], [3.618, 1.298, 24.459], [0.117, 6.55, 24.47], [3.62, 10.43, 22.988], [9.205, 5.303, 15.039], [7.118, 6.549, 24.464], [1.869, 4.068, 22.703], [0.486, 2.381, 18.038], [10.285, 2.48, 15.591], [7.096, 0.567, 20.718], [5.198, 1.441, 20.378], [0.121, 3.739, 24.518], [5.318, 8.227, 18.692], [5.368, 7.844, 24.095], [0.117, 10.432, 22.989], [7.092, 4.478, 18.708], [7.117, 3.739, 24.52], [2.258, 5.47, 18.938], [0.117, 8.992, 24.518], [8.866, 1.345, 22.508], [5.708, 3.118, 19.41], [3.901, 4.274, 19.25], [0.758, 7.349, 15.758], [8.36, 3.255, 19.857], [8.977, 1.514, 20.467], [8.799, 6.96, 20.389], [8.867, 7.845, 24.096], [8.869, 6.596, 22.511], [3.619, 6.548, 24.467], [5.367, 2.593, 24.094], [5.366, 1.344, 22.508], [0.118, 1.298, 24.461], [10.139, 4.147, 19.084], [7.116, 8.99, 24.519], [7.769, 8.931, 12.159], [5.366, 6.592, 22.511], [1.446, 9.801, 14.497], [8.868, 2.593, 24.094], [1.867, 7.846, 24.099], [7.084, 5.542, 20.813], [3.698, 5.459, 20.945], [0.118, 5.184, 22.996], [5.369, 9.315, 22.703], [3.619, 5.182, 22.994], [7.119, 1.298, 24.466], [1.783, 1.392, 20.422], [7.119, 5.181, 22.993], [1.867, 6.596, 22.514], [1.868, 2.594, 24.091], [7.119, 10.432, 22.992], [3.618, 3.74, 24.519], [7.042, 9.475, 18.598], [3.007, 5.891, 13.255], [3.6, 3.804, 17.287], [8.757, 5.712, 18.844], [0.073, 0.1, 20.845], [0.042, 8.978, 15.137], [8.074, 3.626, 15.376], [9.93, 7.841, 13.572], [0.393, 5.758, 13.924], [2.28, 1.715, 16.152], [1.857, 0.048, 18.957], [9.145, 0.49, 18.725], [3.348, 2.624, 20.236], [6.734, 3.167, 10.734], [1.731, 4.711, 15.288], [2.774, 0.1, 15.565], [8.122, 1.28, 16.362], [7.101, 8.118, 20.549], [1.278, 3.239, 16.353], [3.656, 7.137, 11.55], [2.295, 8.708, 11.793], [8.962, 9.885, 14.746], [3.338, 9.508, 16.844], [9.889, 1.234, 17.027]]}, "structure_after_r2SCAN": {"cell_angstrom": [10.5, 10.5, 30.0], "elements": "Si O O O O Si Si O O O Si O Si O O Si Si O Si Si O O O O O O O Si O O Si O O O O O O O Si O Si Si O O Si O Si O O O O Si O O O O Si O O O Si O O Si O O Si O O Si Si Si O O O O Hf O O Hf Hf O O O O O Hf O O O O O Hf O O O Hf O O O O O O Hf O O Hf Hf Hf O O O O O Hf O O Hf Hf Hf O O Hf O O Hf O O O O Hf Hf O O Hf O Hf O Hf Hf O Hf Hf O Ce O O O O Ti Ce O Ce O O O O O O Ti O O Ti Ce O O O Ti", "tags": "111110100100100011010101010011010011110010011010100100100001111001011011112111211211121112121122212211112122121221111112222221212122112222122222111111111111111111111111", "positions_angstrom": [[4.349, 4.666, 16.446], [7.309, 0.613, 10.75], [1.357, 10.266, 9.915], [4.002, 0.4, 14.476], [6.733, 9.452, 16.659], [1.683, 9.349, 6.203], [9.48, 6.31, 9.867], [3.358, 4.165, 8.799], [4.925, 0.256, 5.96], [9.245, 7.049, 11.282], [9.61, 0.079, 6.387], [5.833, 0.377, 8.427], [2.399, 2.216, 11.57], [0.012, 7.313, 9.079], [5.95, 8.423, 5.631], [5.747, 9.278, 8.697], [7.824, 2.094, 10.285], [1.148, 2.972, 10.913], [7.364, 8.308, 6.475], [1.347, 9.937, 11.485], [2.105, 6.207, 8.046], [7.203, 3.676, 13.462], [8.967, 1.576, 6.209], [5.279, 2.044, 12.739], [4.511, 8.769, 7.752], [5.777, 8.968, 10.281], [7.072, 8.589, 8.058], [4.584, 9.181, 6.158], [9.168, 2.416, 11.104], [2.834, 3.114, 12.853], [1.116, 0.447, 8.508], [1.948, 0.778, 12.182], [8.209, 4.13, 6.899], [3.106, 8.949, 5.48], [10.292, 9.587, 11.798], [1.956, 5.696, 10.783], [5.484, 9.993, 12.522], [1.486, 7.872, 18.646], [8.014, 2.541, 7.131], [8.266, 6.064, 8.8], [9.297, 8.39, 12.218], [0.682, 6.831, 7.675], [0.907, 7.991, 6.596], [6.598, 0.753, 14.553], [6.643, 9.805, 11.412], [1.533, 2.036, 8.493], [5.295, 0.69, 13.604], [8.243, 2.182, 8.703], [9.949, 4.79, 10.147], [2.145, 10.183, 7.515], [6.48, 2.259, 6.724], [7.472, 10.464, 15.665], [10.131, 0.107, 7.945], [10.202, 5.732, 7.019], [4.279, 4.093, 14.906], [7.892, 6.78, 6.306], [8.597, 5.654, 7.25], [3.987, 2.076, 7.533], [8.492, 9.428, 6.068], [5.937, 4.456, 16.866], [10.229, 3.63, 11.246], [4.029, 6.44, 9.762], [8.723, 8.307, 18.956], [5.31, 1.259, 7.164], [0.48, 10.253, 5.509], [3.418, 2.055, 10.282], [3.064, 2.584, 8.731], [0.348, 4.78, 17.556], [4.948, 4.583, 12.374], [2.675, 5.5, 9.366], [6.11, 3.387, 12.333], [3.67, 4.368, 13.433], [0.051, 2.665, 20.682], [4.906, 0.283, 18.982], [1.651, 9.315, 22.933], [-0.098, 9.976, 17.059], [1.728, 6.24, 17.204], [3.395, 0.148, 21.102], [8.649, 9.315, 22.931], [3.402, 9.362, 19.019], [1.661, 6.763, 20.602], [3.401, 8.989, 24.745], [3.297, 7.964, 20.623], [5.163, 5.616, 19.095], [-0.021, 7.959, 20.774], [1.646, 1.342, 22.731], [-0.034, 9.299, 19.22], [3.638, 6.133, 16.582], [-0.121, 5.405, 20.951], [5.15, 4.063, 22.931], [8.345, 3.644, 17.634], [8.651, 4.067, 22.934], [5.193, 6.938, 20.617], [10.218, 4.228, 12.731], [3.4, 1.296, 24.685], [-0.101, 6.548, 24.696], [3.402, 10.428, 23.215], [9.046, 5.223, 15.132], [6.9, 6.547, 24.691], [1.651, 4.067, 22.93], [0.334, 2.368, 18.2], [10.101, 2.445, 15.781], [6.893, 0.555, 20.921], [4.987, 1.419, 20.593], [-0.097, 3.737, 24.744], [5.11, 8.205, 18.911], [5.15, 7.843, 24.321], [-0.101, 10.43, 23.216], [6.888, 4.443, 18.911], [6.899, 3.737, 24.746], [2.036, 5.424, 19.144], [-0.101, 8.991, 24.744], [8.648, 1.343, 22.734], [5.505, 3.097, 19.631], [3.696, 4.258, 19.455], [0.58, 7.338, 15.928], [8.172, 3.226, 20.036], [8.778, 1.494, 20.682], [8.604, 6.937, 20.612], [8.649, 7.843, 24.322], [8.651, 6.594, 22.737], [3.401, 6.547, 24.693], [5.149, 2.591, 24.321], [5.148, 1.342, 22.735], [-0.1, 1.297, 24.688], [9.95, 4.135, 19.274], [6.898, 8.988, 24.746], [7.775, 8.922, 12.137], [5.148, 6.59, 22.738], [1.281, 9.82, 14.688], [8.65, 2.592, 24.32], [1.649, 7.844, 24.325], [6.872, 5.523, 21.044], [3.488, 5.432, 21.156], [-0.1, 5.182, 23.222], [5.151, 9.313, 22.929], [3.401, 5.181, 23.22], [6.901, 1.296, 24.692], [1.586, 1.356, 20.651], [6.901, 5.179, 23.219], [1.649, 6.594, 22.74], [1.65, 2.592, 24.317], [6.901, 10.43, 23.218], [3.4, 3.738, 24.745], [6.847, 9.454, 18.823], [2.858, 5.777, 13.347], [3.392, 3.786, 17.472], [8.544, 5.686, 19.07], [-0.133, 0.087, 21.076], [-0.117, 8.964, 15.311], [7.855, 3.583, 15.562], [9.849, 7.864, 13.658], [0.242, 5.741, 14.071], [2.13, 1.701, 16.238], [1.658, 0.015, 19.182], [8.981, 0.473, 18.939], [3.138, 2.596, 20.417], [6.697, 3.169, 10.815], [1.55, 4.703, 15.49], [2.669, 0.096, 15.675], [7.947, 1.248, 16.584], [6.896, 8.098, 20.76], [1.096, 3.21, 16.527], [3.574, 7.014, 11.641], [2.281, 8.663, 11.828], [8.772, 9.836, 14.959], [3.165, 9.543, 17.022], [9.719, 1.204, 17.228]]}, "run_times": ["melt and quench of 2 cells with the learned potential PET-MAD, 64 runs (168 atoms): 2,435 to 5,540 s each on 4 vCPUs (AMD EPYC, Intel Xeon).", "r²SCAN relaxation, 128 runs (168 atoms): 388 to 6,854 s each on 16 vCPUs (AMD EPYC, Intel Xeon).", "HSE06 single point, 3 runs (168 atoms): 588 to 840 s each on 16 vCPUs (AMD EPYC)."]}